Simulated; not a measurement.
{"reaction": "[Mn(NH₃)₆]³⁺ + e⁻ ⇌ [Mn(NH₃)₆]²⁺", "what": "Reduction of Mn(III) with 6 × ammonia, at a net charge of +3, to Mn(II), with no proton", "ligand": {"name": "ammonia", "as_a_neutral_molecule": "NH₃", "SMILES_without_its_movable_protons,_and_with_its_donors_numbered": "[NH3:1]"}, "about": "An equilibrium in water at 25 °C and infinite dilution, of the sort that decides what wet etches, cleans and polishes dissolve and keep in solution. A complex here has one central atom, and is given in its lowest form found, with whatever number of bound waters that has. Ions and ligands are crossed to fill series, so many of these species would really precipitate, polymerise or react further, or form too slowly to be seen, and none of that is considered.", "series": ["Reduction of M(III) with 6 × ammonia, at a net charge of +3, to M(II), with no proton", "Reduction of Mn(III) with 6 × L, at a net charge of +3, to Mn(II), with no proton", "Reduction of Mn(III) with n × ammonia, at a net charge of +3, to Mn(II), with no proton", "Reduction of Mn(III) with 6 × ammonia, at a net charge of q, to Mn(II), with no proton"], "method": {"solvent": "There are two models of the water, both inside a continuum. The fuller one gives each solute 12 explicit outer waters, beyond any that are bound to its centre. The other has no outer waters. The continuum has no hydrogen bonds, and hydrates small or highly charged ions too weakly, so without outer waters a reaction that neutralises charge is often too favourable by many powers of ten.", "structures": "The learned potential OrbMol-v2, with a cheap continuum and corrections from DFT, searched the number of bound waters, the donors, the protons' places, the shape and the conformation. The lowest forms were then relaxed in B3LYP-D4 by PySCF, in C-PCM water with SMD's radii, with def2-SVP on H to F, def2-TZVP on heavier atoms (less the main groups' f functions), and diffuse functions on N, chalcogens and halogens. They were ranked by their free energy in ωB97M-V, the main method, less 8 kJ/mol for each bound water, which is our estimate of its gain from outer waters. The lowest was given outer waters, as were any close second and any likely form with one or two more bound waters, which may last only among outer ones. The lowest of those was then taken, by that method and the potential's vibrations, or by DFT's own where those were in doubt. It's used in every method. The model with no outer waters uses the form from which that cluster was begun, which needn't be its own lowest. Except under its clusters, a species is described below as it is with no outer waters.", "outer_waters": "The learned potential searched about 250 arrangements of the outer waters on that form, and B3LYP-D4 relaxed the whole of the likeliest cluster in which the solute keeps its protons and ligands. Its vibrations are from one-sided differences of DFT's forces, less the potential's estimate of their anharmonic error. A solute X has the chemical potential of X(H₂O)₁₂, less that of (H₂O)₁₂ at a twelfth of the liquid's concentration. One minimum so stands for the liquid's many arrangements. Bound waters may come off as it relaxes, which leaves more than 12 outer ones, and those further ones are subtracted at water's own chemical potential. The solute's conformation isn't searched again among the waters, so it may keep an inner hydrogen bond that they would really open. A free ligand, or an ion with only water's ligands, usually has the mean of two or three independent searches. Any CCSD(T) value with outer waters is ωB97M-V's, plus what CCSD(T) changes in the reaction without them, in which each proton is for this counted as H₃O⁺ less H₂O. There is none if a species has another form among the waters.", "free_energies": "All methods share the terms for nuclear motion: a rigid rotor with B3LYP-D4's unscaled harmonic vibrations, from differences of its forces, with Grimme's free-rotor entropy for modes under about 100 cm⁻¹. Small imaginary wavenumbers, which waters' nearly free turns often give, count as real. The terms include the spin's multiplicity and the symmetry number, which for a complex and its clusters is that of its donors on the nearest ideal polyhedron, halved if it's chiral and its ligand isn't. A linear complex has the whole molecule's, if that is larger. Other forms, conformers and orbital degeneracy aren't counted. Solutes are at 1 mol/L, and water is the pure liquid.", "stand_ins": "So it searched again, with a closed-shell element standing in for the centre, for the forms of [Mn(NH₃)₆]³⁺. DFT relaxed both results with the real element, and the second was taken if it was clearly lower or a new form.", "energies": "Final energies are single points by PySCF, in the def2-TZVPD basis with density fitting, in SMD's continuum of water at 25 °C, with SMD18's radii for Br and I and at least 2 Å for each metal. Elements past Kr have def2's scalar-relativistic core potentials, and there is no other relativity, no spin–orbit coupling and no counterpoise correction. The second continuum is C-PCM, with 1.2 times the van der Waals radii (1.32 Å for H, and at least 2.4 Å for metals) and no surface tensions. The values in a vacuum are on the same structures. There most ions with two or more negative charges don't bind their last electrons, which only the basis holds in. Open shells are unrestricted. Several fillings of the centre's open shell were tried where its levels lie close.", "water": "With outer waters, a water molecule's chemical potential is the step from (H₂O)₁₂ to (H₂O)₁₃, by the means of about 16 searches of each. Without them, it's that of one molecule in the continuum, at 55.34 mol/L.", "protons": "With outer waters, the proton's chemical potential is calculated, as the step from (H₂O)₁₂ to H⁺(H₂O)₁₂. Without them it isn't calculated: its hydration free energy is −1112.5 kJ/mol, which Tissandier and colleagues derived from measurements (as given by Kelly, Cramer and Truhlar, J. Phys. Chem. B 111, 408).", "electrons": "The electron is at the standard hydrogen electrode, with H₂ gas at 1 bar calculated in the same method.", "properties": "Charges, spins and Wiberg's bond orders are of ωB97M-V's orbitals in SMD, in intrinsic atomic orbitals that are built on the free atoms' Hartree–Fock orbitals. The frontier levels are that calculation's too, where the lowest empty one is often a diffuse state, and the dipole is about the centre of mass.", "tests": "Of 464 species that were searched again with twice the starts, 13 came out over 14 kJ/mol lower with outer waters, which is 2.5 powers of ten in a constant, and 13 as much higher. The largest fall was 25 kJ/mol. Of 925 searches of outer waters on ions that had several, 1 ended over 25 kJ/mol above their middle one, or the lower of two. Such a stray is left out, but wouldn't be noticed in a complex with a ligand, which nearly always has only one. In 189 reactions with no outer waters, ωB97M-V/def2-QZVPPD was 2.9 kJ/mol from the main method on average (4.2% of their free energies' mean size). In 189 reactions with no outer waters, ωB97M-V by Psi4 was 0.9 kJ/mol from the main method on average (1.3% of their free energies' mean size).", "runs": "The runs below include those on rival forms, whose warnings needn't apply to the forms that are used."}, "results": [{"model": "with 12 outer waters", "equation": "[Mn(NH₃)₆]³⁺ + e⁻ ⇌ [Mn(NH₃)₆]²⁺", "known_error": "Against 76 potentials that were measured, or follow from measured constants, ωB97M-V's values with 12 outer waters were 0.20 V off on average (34% of their mean size), with a mean error of +0.12. The other methods' average misses were: PBE0-D3(BJ) 0.19, r²SCAN-D4 0.31, CCSD(T) 0.08 (on 12). Between like-charged cases that differ only in the ion or the ligand, the 104 changes were off by 35% of their measured mean size, and 96% of the 83 of 0.2 V or more had the right sign. Within one oxidation state, the 46 changes were off by 14% of their measured mean size, and 100% of the 35 of 0.2 V or more had the right sign. The check of ωB97M-V, whose marks were 0.3 V, 50% and 85%, was passed. For the 11 with this case's charges, the mean error was +0.10, with a standard deviation of 0.11. For the 7 with this ion, the mean error was +0.19, with a standard deviation of 0.16. For the 5 with this ligand, the mean error was +0.09, with a standard deviation of 0.03.", "scatter": "Independent searches of one solute's outer waters scatter by about 6 kJ/mol, which here is a standard deviation of about 0.08 in the value.", "standard potential against the hydrogen electrode, in V": {"ωB97M-V": 0.99, "PBE0-D3(BJ)": 0.88, "r²SCAN-D4": 0.45}, "agreement": "The 3 methods agree in sign, and span 0.54, or 55% of ωB97M-V's value. They share the structures and the model of the water, whose errors aren't in that spread."}, {"model": "with no outer waters", "equation": "[Mn(NH₃)₆]³⁺ + e⁻ ⇌ [Mn(NH₃)₆]²⁺", "known_error": "Against 76 potentials that were measured, or follow from measured constants, ωB97M-V's values with no outer waters were 0.47 V off on average (83% of their mean size), with a mean error of +0.43. The other methods' average misses were: PBE0-D3(BJ) 0.36, r²SCAN-D4 0.27, LC-ωPBE-D3(BJ) 0.44, CCSD(T) 0.29 (on 12). Between like-charged cases that differ only in the ion or the ligand, the 104 changes were off by 29% of their measured mean size, and 99% of the 83 of 0.2 V or more had the right sign. Within one oxidation state, the 46 changes were off by 18% of their measured mean size, and 100% of the 35 of 0.2 V or more had the right sign. The check of ωB97M-V, whose marks were 0.3 V, 50% and 85%, was missed. For the 11 with this case's charges, the mean error was +0.71, with a standard deviation of 0.29. For the 7 with this ion, the mean error was +0.57, with a standard deviation of 0.27. For the 5 with this ligand, the mean error was +0.44, with a standard deviation of 0.12.", "standard potential against the hydrogen electrode, in V": {"ωB97M-V": 1.22, "PBE0-D3(BJ)": 0.9, "r²SCAN-D4": 0.5, "LC-ωPBE-D3(BJ)": 0.91}, "agreement": "The 4 methods agree in sign, and span 0.72, or 59% of ωB97M-V's value. They share the structures and the model of the water, whose errors aren't in that spread.", "in_another_continuum": {"ωB97M-V in C-PCM": 1.46}}], "free_energy's_parts_kJ_per_mol, with H₂ as the reductant": {"ωB97M-V energy in a vacuum": 7.2, "ωB97M-V SMD solvation": 1038.9, "the protons' cited hydration": -1112.5, "B3LYP-D4 nuclear motion, with spin and symmetry": -51.7, "total with no outer waters": -118.1, "ωB97M-V change to the model with outer waters": 22.5, "total with 12 outer waters": -95.6}, "species": [{"species": "[Mn(NH₃)₆]³⁺", "spin": "quintet", "spins_tried": ["quintet", "triplet"], "ωB97M-V_⟨S²⟩": 6.049, "coordination_number": 6, "shape": "octahedral", "bonds_to_the_centre": [{"donor": "NH₃", "B3LYP-D4_lengths_Å": [2.052, 2.056, 2.059, 2.064, 2.287, 2.29], "ωB97M-V_bond_orders": [0.38, 0.37, 0.37, 0.36, 0.2, 0.2]}], "ωB97M-V_charges_e": {"Mn": 1.65, "NH₃, on average": 0.22}, "ωB97M-V_spin_on_the_centre": 3.98, "most_positive_proton": {"on": "N", "ωB97M-V_charge_e": 0.36, "B3LYP-D4_bond_length_Å": 1.026}, "ωB97M-V_levels_eV": {"highest filled": -9.705, "lowest empty": -1.631}, "ωB97M-V_dipole_D": 0.16, "ωB97M-V_SMD_solvation_energy_kJ_per_mol": -1794.3, "B3LYP-D4_zero_point_energy_kJ_per_mol": 608.4, "B3LYP-D4_symmetric_stretch_of_the_bonds_to_the_centre_cm⁻¹": 436, "symmetry_number": 24, "searched": {"relaxations by the learned potential": 792, "constitutions ranked by DFT": 5, "forms that DFT began to relax": 16}, "other_forms": [{"form": "[Mn(NH₃)₆]³⁺", "spin": "triplet", "shape": "octahedral", "donors": {"NH₃": 6}, "free_energy_above_it_with_no_outer_waters_kJ_per_mol": {"ωB97M-V": 21.6, "PBE0-D3(BJ)": 38.5, "r²SCAN-D4": 26.5, "LC-ωPBE-D3(BJ)": 16.7}}], "B3LYP-D4_harmonic_wavenumbers_cm⁻¹": "24i 52 70 74 79 98 124 134 142 177 179 188 222 225 254 256 283 309 436 464 468 517 521 533 538 680 694 698 704 722 728 740 748 1199 1200 1275 1287 1292 1303 1566 1571 1571 1573 1575 1582 1584 1585 1589 1590 1592 1593 3425 3427 3428 3433 3444 3445 3533 3534 3534 3535 3537 3537 3538 3540 3555 3555 3556 3558", "B3LYP-D4_atoms_Å": "Mn 0.000 0.000 0.000; N 1.327 -1.546 0.280; H 1.537 -2.024 -0.604; H 0.963 -2.256 0.925; H 2.224 -1.227 0.660; N -1.282 1.550 -0.408; H -2.146 1.488 0.142; H -1.555 1.564 -1.397; H -0.865 2.466 -0.208; N -1.085 -1.179 -1.293; H -2.094 -1.031 -1.180; H -0.918 -2.181 -1.148; H -0.861 -0.979 -2.275; N 0.970 1.183 1.385; H 1.539 0.636 2.040; H 1.596 1.867 0.945; H 0.301 1.714 1.954; N -1.287 -0.780 1.726; H -2.005 -0.109 2.016; H -0.731 -0.982 2.562; H -1.781 -1.646 1.495; N 1.390 0.752 -1.652; H 2.367 0.788 -1.346; H 1.372 0.150 -2.481; H 1.157 1.695 -1.976", "forms_compared_with_outer_waters": {"about": "Each is from its own search, and as DFT left it. Their free energies are by ωB97M-V and the learned potential's vibrations, and are unsure by about 10 kJ/mol. ", "forms": [{"form": "[Mn(NH₃)₆]³⁺", "spin": "quintet", "shape": "octahedral", "donors": {"NH₃": 6}, "free_energy_kJ_per_mol": 0}, {"form": "[Mn(NH₃)₆]³⁺", "spin": "triplet", "shape": "octahedral", "donors": {"NH₃": 6}, "free_energy_kJ_per_mol": 20}]}, "its_clusters_with_outer_waters": [{"hydrogen_bonds_given_to_the_outer_waters": 8, "hydrogen_bonds_taken_from_them": 0, "ωB97M-V_charge_on_them_e": 0.31, "B3LYP-D4_bonds_to_the_centre_Å": {"NH₃": [2.04, 2.049, 2.064, 2.066, 2.266, 2.302]}, "ωB97M-V_chemical_potential_less_that_with_no_outer_waters_kJ_per_mol": -3.8}], "the_first_cluster's_B3LYP-D4_atoms_Å": "Mn 0.000 0.000 0.000; N 1.566 -1.305 0.064; H 1.485 -2.106 -0.582; H 1.660 -1.674 1.026; H 2.444 -0.830 -0.165; N -1.531 1.361 0.000; H -2.433 0.897 -0.199; H -1.395 2.099 -0.697; H -1.630 1.814 0.915; N -0.946 -1.095 -1.472; H -1.875 -0.729 -1.698; H -1.076 -2.072 -1.182; H -0.387 -1.108 -2.337; N 0.894 1.097 1.506; H 1.617 0.577 2.010; H 1.327 1.954 1.150; H 0.178 1.369 2.195; N -1.114 -1.251 1.526; H -2.121 -1.153 1.412; H -0.902 -1.002 2.493; H -0.909 -2.247 1.441; N 1.133 1.144 -1.645; H 2.014 1.551 -1.322; H 1.363 0.491 -2.402; H 0.598 1.907 -2.066; O 1.235 -1.356 -3.506; H 1.129 -1.574 -4.444; H 1.326 -2.222 -3.046; O 1.282 -3.564 -1.864; H 1.862 -4.340 -1.849; H 0.429 -3.851 -1.463; O -3.951 -0.218 -0.295; H -3.854 -1.203 -0.220; H -4.757 -0.066 -0.810; O -1.098 -4.054 -0.507; H -0.656 -4.175 0.373; H -1.412 -4.936 -0.762; O -1.558 1.472 3.224; H -1.789 2.254 3.747; H -2.426 1.055 2.973; O -3.923 0.302 2.490; H -3.998 0.238 1.512; H -3.938 -0.635 2.780; O 1.607 -2.159 2.867; H 2.450 -2.359 3.334; H 1.101 -1.550 3.451; O 0.195 -4.279 1.881; H 0.712 -3.535 2.283; H -0.340 -4.639 2.604; O -3.654 -2.891 0.151; H -2.771 -3.262 -0.059; H -3.703 -2.871 1.130; O 0.072 -0.416 4.450; H -0.536 0.287 4.119; H -0.411 -0.854 5.166; O 3.979 -2.752 4.168; H 4.302 -3.643 3.959; H 4.711 -2.165 3.925; O -3.842 -2.500 2.959; H -3.035 -2.764 3.430; H -4.563 -2.942 3.434"}, {"species": "[Mn(NH₃)₆]²⁺", "spin": "sextet", "spins_tried": ["sextet"], "ωB97M-V_⟨S²⟩": 8.752, "coordination_number": 6, "shape": "octahedral", "bonds_to_the_centre": [{"donor": "NH₃", "B3LYP-D4_lengths_Å": [2.304, 2.304, 2.305, 2.305, 2.305, 2.305], "ωB97M-V_bond_orders": [0.17, 0.17, 0.17, 0.17, 0.17, 0.17]}], "ωB97M-V_charges_e": {"Mn": 1.41, "NH₃, on average": 0.1}, "ωB97M-V_spin_on_the_centre": 4.8, "most_positive_proton": {"on": "N", "ωB97M-V_charge_e": 0.324, "B3LYP-D4_bond_length_Å": 1.023}, "ωB97M-V_levels_eV": {"highest filled": -8.356, "lowest empty": 0.664}, "ωB97M-V_dipole_D": 0.03, "ωB97M-V_SMD_solvation_energy_kJ_per_mol": -755.4, "B3LYP-D4_zero_point_energy_kJ_per_mol": 585.3, "B3LYP-D4_symmetric_stretch_of_the_bonds_to_the_centre_cm⁻¹": 313, "symmetry_number": 24, "searched": {"relaxations by the learned potential": 528, "constitutions ranked by DFT": 2, "forms that DFT began to relax": 3}, "B3LYP-D4_harmonic_wavenumbers_cm⁻¹": "44i 38i 13 27 46 53 82 83 88 115 115 116 122 124 127 223 223 290 291 291 313 411 411 413 440 443 446 475 477 478 498 499 500 1154 1156 1157 1157 1158 1161 1588 1588 1589 1590 1590 1590 1591 1591 1592 1592 1593 1594 3452 3452 3452 3452 3452 3454 3566 3566 3566 3566 3566 3567 3567 3567 3567 3567 3567 3568", "B3LYP-D4_atoms_Å": "Mn 0.000 0.000 0.000; N 0.508 2.233 0.263; H 0.522 2.528 1.242; H -0.165 2.841 -0.211; H 1.427 2.470 -0.121; N 0.035 0.328 -2.280; H -0.777 0.853 -2.615; H 0.047 -0.549 -2.807; H 0.860 0.854 -2.580; N 0.053 -0.256 2.289; H -0.710 0.237 2.759; H 0.920 0.105 2.696; H -0.015 -1.234 2.580; N -0.569 -2.220 -0.250; H -1.306 -2.505 0.400; H -0.918 -2.432 -1.189; H 0.219 -2.853 -0.087; N -2.250 0.499 0.042; H -2.446 1.454 -0.267; H -2.794 -0.118 -0.566; H -2.656 0.411 0.977; N 2.229 -0.580 -0.082; H 2.852 0.219 0.056; H 2.492 -0.997 -0.978; H 2.477 -1.265 0.637", "its_clusters_with_outer_waters": [{"hydrogen_bonds_given_to_the_outer_waters": 5, "hydrogen_bonds_taken_from_them": 0, "ωB97M-V_charge_on_them_e": 0.13, "B3LYP-D4_bonds_to_the_centre_Å": {"NH₃": [2.276, 2.301, 2.303, 2.303, 2.31, 2.31]}, "ωB97M-V_chemical_potential_less_that_with_no_outer_waters_kJ_per_mol": 11.6}], "the_first_cluster's_B3LYP-D4_atoms_Å": "Mn 0.000 0.000 0.000; N 0.024 2.262 -0.423; H 0.908 2.702 -0.162; H -0.706 2.715 0.139; H -0.150 2.514 -1.398; N 0.143 -0.476 -2.249; H 0.842 -1.197 -2.444; H 0.401 0.336 -2.814; H -0.741 -0.823 -2.630; N -0.085 0.477 2.224; H -0.905 1.032 2.462; H 0.724 1.014 2.527; H -0.116 -0.350 2.818; N -0.084 -2.255 0.463; H -0.986 -2.543 0.846; H 0.101 -2.862 -0.338; H 0.622 -2.468 1.175; N -2.310 0.023 0.003; H -2.747 -0.455 -0.787; H -2.628 -0.454 0.854; H -2.704 0.965 0.030; N 2.297 -0.012 0.238; H 2.586 0.787 0.811; H 2.835 0.031 -0.630; H 2.605 -0.850 0.737; O 0.388 3.606 3.177; H -0.006 3.112 3.934; H 0.513 4.530 3.495; O 2.694 2.320 2.417; H 1.913 2.859 2.704; H 3.468 2.870 2.609; O -0.445 -2.224 4.079; H 0.385 -2.408 3.579; H -0.650 -3.045 4.587; O -0.898 2.100 5.125; H -1.089 2.525 5.975; H -0.385 1.280 5.345; O 1.979 -2.338 2.736; H 2.592 -3.041 2.999; H 2.356 -1.503 3.119; O 2.842 -0.044 3.948; H 2.084 0.009 4.571; H 2.807 0.788 3.423; O 0.545 -0.162 5.568; H 0.672 -0.424 6.492; H 0.131 -0.944 5.117; O -2.760 -1.299 2.831; H -1.953 -1.678 3.254; H -3.491 -1.857 3.134; O -1.113 -4.456 5.550; H -0.353 -4.891 5.969; H -1.520 -5.152 5.009; O -2.018 3.394 1.686; H -2.462 2.693 2.210; H -1.172 3.538 2.164; O 0.729 6.217 4.053; H 0.159 6.839 3.572; H 1.628 6.553 3.908; O -3.063 1.431 3.455; H -2.368 1.621 4.125; H -2.978 0.471 3.261"}], "run_times": ["a search by a learned potential (OrbMol-v2, with a cheap continuum), with single points and forces by B3LYP-D4 in C-PCM water in PySCF, 3 runs (25 to 28 atoms): 169 to 297 s each on 16 vCPUs (AMD EPYC, Intel Xeon).", "relaxation of the likeliest forms by B3LYP-D4 in C-PCM water, in PySCF, 4 runs (25 to 28 atoms): 336 to 1,749 s each on 8 vCPUs (AMD EPYC, Intel Xeon).", "a search by a learned potential (OrbMol-v2, with a cheap continuum and a closed-shell stand-in for the centre), with single points and forces by B3LYP-D4 in C-PCM water in PySCF (25 atoms): 140 s on 16 vCPUs (Intel Xeon).", "a search by a learned potential (OrbMol-v2, with a cheap continuum), with single points by B3LYP-D4 in C-PCM water in PySCF (3 atoms): 18 s on 8 vCPUs (AMD EPYC).", "relaxation of the likeliest forms by B3LYP-D4 in C-PCM water, in PySCF (3 atoms): 17 s on 4 vCPUs (AMD EPYC).", "vibrations by B3LYP-D4 in C-PCM water, in PySCF, 2 runs (2 to 3 atoms): 5 to 7 s each on 4 vCPUs (AMD EPYC).", "def2-TZVPD single points in PySCF, in four functionals in SMD water, and in ωB97M-V also in C-PCM and a vacuum, 10 runs (2 to 25 atoms): 5 to 947 s each on 4 vCPUs (AMD EPYC, Intel Xeon).", "vibrations by B3LYP-D4 in C-PCM water, in PySCF, 3 runs (25 atoms): 462 to 545 s each on 16 vCPUs (AMD EPYC).", "a search of outer waters by a learned potential (OrbMol-v2, with a cheap continuum), 3 runs (61 atoms): 647 to 1,363 s each on 32 vCPUs (AMD EPYC, Intel Xeon).", "relaxation with outer waters by B3LYP-D4 in C-PCM water, in PySCF, 3 runs (61 atoms): 1,485 to 5,840 s each on 16 vCPUs (AMD EPYC).", "def2-TZVPD single points in PySCF, in three functionals in SMD water, 3 runs (61 atoms): 1,565 to 2,148 s each on 16 vCPUs (AMD EPYC, Intel Xeon).", "vibrations with outer waters by B3LYP-D4 in C-PCM water, in PySCF, 8 runs (61 atoms): 1,477 to 2,207 s each on 32 vCPUs (AMD EPYC, Intel Xeon).", "a search by a learned potential (OrbMol-v2, with a cheap continuum), with single points by B3LYP-D4 in C-PCM water in PySCF (25 atoms): 287 s on 16 vCPUs (AMD EPYC).", "relaxation by B3LYP-D4 in C-PCM water, in PySCF (2 atoms): 17 s on 4 vCPUs (AMD EPYC)."]}